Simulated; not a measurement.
{"series": "Guests making the same hops into vacancies of amorphous Ru₇₀Ta₃₀, in which only the guest changes", "guest": "Ru", "host": "amorphous Ru₇₀Ta₃₀", "what": "One Ru atom on a site of Ru, hopping into a vacancy of that site's element beside it. A real glass needn't diffuse by vacancies, which can close up, above all when it's warm.", "method": "Plane-wave PAW DFT in our DFT code, in neutral cells at the host's own lattice, with a Gaussian smearing of 0.1 eV and no vibrational terms. r²SCAN relaxed the atoms to about 0.025 eV/Å, and ran climbing-image elastic bands to 0.06, at the one k-point (¼, ¼, ¼) and without the program's default test that a top has only one unstable direction. Its energies are single points with a search for lower electronic states, on a shifted 2×2×2 mesh, with a smooth cutoff centred on 510 eV, and are extrapolated to no smearing. PBEsol and RPBE have the same structures, scaled to the host's volume in that functional, with no relaxation or search of their own, so a very low barrier can come out negative. They start from r²SCAN's state, or for a foreign guest from V to Ni afresh, with a moment on it.", "search": "The learned potential PET-MAD-S 1.6 tried 24 random vacancies, each with up to three of its nearest like atoms. 16 stayed open at both ends of a hop with a barrier, and each took its easiest such hop. r²SCAN ran 12 of them for the host's own atom, and these are among those that it confirmed. So they aren't a fair sample of all its sites, and probably favour that atom over a guest. A guest starts from that atom's band. The potential also relaxed three bowed paths for it, and r²SCAN ran the lowest that went another way, if that was about as low. Other neighbours' hops, and the vacancy's way back round the guest, weren't tried.", "definitions": "The substitution energy is that of exchanging a host atom for the guest, with both elements as reservoirs. It and the binding count from any lower state to which the host relaxed once its atom was put back (host_settled_by_eV). A vacancy's formation energy is against its own element too. The binding is positive where the guest makes the vacancy cheaper to form. The barrier is the path's top over its start. The activation over the host's own atom is the guest's barrier, less that atom's on the same hop and less the binding. An element's reference is its crystal, relaxed in each functional: hexagonal close-packed Ru. A rate is (kT/h) exp(−barrier/kT), with that prefactor assumed, for a guest that is already at the start. It ignores the hop back, and so is no rate of diffusion. Neighbours lie within 0.45 Å of the sum of the two covalent radii. Charges and volumes are Bader's, and are null where the program warned of unstable basins at or beside the guest, and for Be, whose charges proved erratic. Moments are Hirshfeld's, and in a host that is otherwise no magnet a small one on the cell alone may be an artefact. atoms_near lists those within 3.6 Å of the guest, by their x, y and z from it in Å. band is at the one k-point, and gives each image's distance of the guest from its start in Å, and its energy in eV. Of the other bands, an unfinished one was usually stopped as too high, so its top is no saddle, and one to no well ends under 0.05 eV below its top. band's_warnings are the program's own codes. estimated_change_at_a_relaxed_volume_eV comes from the pressures and the bulk modulus, and isn't included in any value.", "lab_check": "This missed its check. In 14 cases in glasses of metals alone, changes between guests in the main method's mean activation over the host's own atom were set against those in measured activation energies of diffusion (Hahn et al., 1987; Dörner and Mehrer, 1991; Sharma et al., 1994; Faupel et al., 2003). They were off by a mean of 0.28 eV, or 99% of their measured size, and 3 of the 6 over 0.3 eV had the right sign. No barrier, binding, substitution energy or vacancy's energy was checked by itself.", "known_errors": "Sites differ, and one guest's barriers in one host scatter by a median 60% of their mean. A missed path leaves a barrier too high. Twice as many bowed paths from another seed moved 48 barriers by a mean of 0.000 eV (0.0% of their mean size). Going from the one k-point to the mesh moved 1309 barriers of voids and vacancies by a mean of 0.05 eV (5% of their mean size), and a 3×3×3 mesh then moved 16 voids' barriers by a mean of 0.02 eV (1% of their mean size). VASP's r²SCAN, on the same structures, differed from 23 barriers by a mean of 0.005 eV (0.5% of their mean size). The test of a top's order left 13 voids' barriers unchanged, 12 of them in metallic glasses. Three more, in trial cells of nitrides, gave no comparison, as the repeat found a lower start. No larger cell was tried.", "the_host": {"cells": "3 periodic cells with no surface, chosen from four or five for a low energy and no strong Bragg peak, though so small a cell can be partly ordered or demixed. Learned potentials quenched them from the melt (NEP89, under 1 GPa, at about 100 K/ps; PET-MAD-S 1.6 at about 60 K/ps). The learned PET-MAD-S 1.6 annealed each briefly and kept whichever of 460 or more local disturbances, swaps of unlike atoms among them, lowered it, and r²SCAN relaxed it to about zero stress. Such a glass can still settle further, and a deposited film can be more porous, less pure or crystalline.", "atoms_in_a_cell": {"Ru": 70, "Ta": 30}, "in_r²SCAN_without_spin": {"density_g_cm3": 13.65, "one_cell's_rough_bulk_modulus_GPa": 280, "states_at_the_Fermi_level_per_eV_and_atom": 0.82, "mean_Bader_charges_e": {"Ru": -0.55, "Ta": 1.28}}}, "over_the_hops": {"on_Ru_sites": {"barrier_eV": {"count": 4, "mean": {"PBEsol": 0.4, "RPBE": 0.4}, "r²SCAN's_range": [0.1, 0.73], "r²SCAN's_standard_error": 0.15, "methods'_agreement_beyond_0.05_eV": {"on_each_member's_sign": {"agree": 4, "disagree": 0}, "on_each_pair's_order": {"agree": 5, "disagree": 0, "too_close_to_tell": 1}}}}}, "hops": [{"hop": 1, "cell": 1, "between_sites_of": "Ru", "barrier_eV": {"r²SCAN": 0.1, "PBEsol": 0.12, "RPBE": 0.08}, "end_over_start_eV": {"r²SCAN": -1.0, "PBEsol": -1.04, "RPBE": -0.96}, "vacancy's_formation_energy_with_no_guest_eV": {"r²SCAN": 2.26, "PBEsol": 2.39, "RPBE": 2.13}, "log10_of_the_hop's_rate_per_s": {"100 °C": {"r²SCAN": 11.5, "PBEsol": 11.3, "RPBE": 11.9, "spread": 0.6}, "400 °C": {"r²SCAN": 12.4, "PBEsol": 12.3, "RPBE": 12.6, "spread": 0.3}}, "in_r²SCAN": {"at_the_start": {"neighbours": {"Ru": {"count": 6, "shortest_Å": 2.38, "mean_Å": 2.74}, "Ta": {"count": 5, "shortest_Å": 2.67, "mean_Å": 2.91}}, "charge_e": -0.56, "volume_Å³": 17.4, "moment_μB": 0.0, "atoms_near": "Ru 2.31 -0.42 0.42; Ru -1.78 1.44 0.98; Ta -0.64 -0.88 -2.44; Ru -0.83 1.99 -1.73; Ru -2.61 -0.08 -0.93; Ta 1.19 2.50 -0.17; Ta 0.11 -2.81 -0.19; Ru 1.90 0.71 -1.97; Ta -2.11 -1.41 1.52; Ru 1.76 -1.90 -1.86; Ta 1.73 1.30 2.50; Ru -0.86 0.65 3.31"}, "at_the_top": {"neighbours": {"Ru": {"count": 7, "shortest_Å": 2.46, "mean_Å": 2.93}, "Ta": {"count": 5, "shortest_Å": 2.56, "mean_Å": 3.0}}, "charge_e": -0.46, "volume_Å³": 17.9, "moment_μB": 0.0, "atoms_near": "Ru 2.30 0.52 -0.68; Ta -2.33 -0.76 0.74; Ru -1.53 2.07 0.05; Ta -0.12 -2.38 -1.19; Ru -0.90 1.31 2.44; Ta 1.51 2.02 1.50; Ru 2.32 -1.94 0.02; Ru -0.36 -2.83 1.13; Ru -2.53 0.57 -1.72; Ta -0.58 -0.11 -3.21; Ru 1.71 -1.20 -2.63; Ru -0.42 -1.18 3.29; Ta 1.12 3.19 -1.11"}, "moving_most_across_the_top": "the guest", "at_the_end": {"neighbours": {"Ru": {"count": 8, "shortest_Å": 2.53, "mean_Å": 2.74}, "Ta": {"count": 4, "shortest_Å": 2.76, "mean_Å": 2.87}}, "charge_e": -0.5, "volume_Å³": 16.6, "moment_μB": 0.0}, "jump_Å": 2.3, "neighbours_left_behind": 6, "other_atoms_that_moved_over_1_Å": [], "band": [[0.0, 0.0], [0.1, 0.07], [0.4, 0.13], [0.8, 0.08], [1.1, 0.14], [1.5, -0.1], [1.9, -0.56], [2.2, -0.88], [2.3, -0.98]], "moved_with_spin": false, "rise_in_the_cell's_pressure_from_start_to_top_GPa": -0.16, "estimated_change_at_a_relaxed_volume_eV": {"barrier": -0.01}}}, {"hop": 2, "cell": 1, "between_sites_of": "Ru", "barrier_eV": {"r²SCAN": 0.73, "PBEsol": 0.59, "RPBE": 0.6}, "end_over_start_eV": {"r²SCAN": -0.19, "PBEsol": -0.32, "RPBE": -0.21}, "vacancy's_formation_energy_with_no_guest_eV": {"r²SCAN": 1.23, "PBEsol": 1.34, "RPBE": 1.17}, "log10_of_the_hop's_rate_per_s": {"100 °C": {"r²SCAN": 3.1, "PBEsol": 5.0, "RPBE": 4.7, "spread": 1.9}, "400 °C": {"r²SCAN": 7.7, "PBEsol": 8.7, "RPBE": 8.6, "spread": 1.0}}, "in_r²SCAN": {"at_the_start": {"neighbours": {"Ru": {"count": 8, "shortest_Å": 2.6, "mean_Å": 2.85}, "Ta": {"count": 4, "shortest_Å": 2.57, "mean_Å": 2.82}}, "charge_e": -0.46, "volume_Å³": 17.1, "moment_μB": 0.0, "atoms_near": "Ta -2.09 -0.91 -1.20; Ru 2.00 -1.48 0.75; Ta 1.44 1.75 1.27; Ru -1.15 1.93 1.44; Ru 1.70 -1.08 -1.88; Ru -2.27 -0.51 1.53; Ru 0.12 -2.76 -0.81; Ta -0.42 -2.25 1.77; Ru 0.09 -0.01 3.00; Ru -0.81 0.55 -2.86; Ru 2.97 0.74 -0.48; Ta 1.42 1.64 -2.38"}, "at_the_top": {"neighbours": {"Ru": {"count": 8, "shortest_Å": 2.61, "mean_Å": 3.03}, "Ta": {"count": 5, "shortest_Å": 2.55, "mean_Å": 2.98}}, "charge_e": -0.43, "volume_Å³": 18.2, "moment_μB": 0.0, "atoms_near": "Ta 1.73 0.54 1.80; Ru -0.83 1.12 2.20; Ta -1.73 -1.71 -1.04; Ru -0.42 -0.19 -2.69; Ru -1.77 -1.38 1.81; Ru 1.91 -1.63 -1.65; Ru -2.87 0.69 0.65; Ta 1.78 0.99 -2.27; Ta -2.28 1.46 -1.59; Ru 3.29 0.19 -0.33; Ru 2.49 -2.08 0.82; Ru 0.47 -3.30 -0.44; Ru -0.07 3.18 -1.14; Ta 0.33 -2.66 2.28"}, "moving_most_across_the_top": "the guest", "at_the_end": {"neighbours": {"Ru": {"count": 8, "shortest_Å": 2.59, "mean_Å": 2.82}, "Ta": {"count": 4, "shortest_Å": 2.58, "mean_Å": 2.77}}, "charge_e": -0.51, "volume_Å³": 16.6, "moment_μB": 0.0}, "jump_Å": 1.95, "neighbours_left_behind": 6, "other_atoms_that_moved_over_1_Å": [], "band": [[0.0, 0.0], [0.0, 0.12], [0.1, 0.36], [0.2], [0.3, 0.54], [0.9, 0.8], [1.4, 0.61], [1.8, 0.21], [2.0, -0.02], [2.0, -0.14], [1.9, -0.24]], "moved_with_spin": false, "rise_in_the_cell's_pressure_from_start_to_top_GPa": -0.3, "estimated_change_at_a_relaxed_volume_eV": {"barrier": -0.02}}}, {"hop": 3, "cell": 2, "between_sites_of": "Ru", "barrier_eV": {"r²SCAN": 0.7, "PBEsol": 0.56, "RPBE": 0.57}, "end_over_start_eV": {"r²SCAN": -0.95, "PBEsol": -1.08, "RPBE": -0.96}, "vacancy's_formation_energy_with_no_guest_eV": {"r²SCAN": 2.41, "PBEsol": 2.62, "RPBE": 2.3}, "log10_of_the_hop's_rate_per_s": {"100 °C": {"r²SCAN": 3.5, "PBEsol": 5.3, "RPBE": 5.2, "spread": 1.8}, "400 °C": {"r²SCAN": 7.9, "PBEsol": 9.0, "RPBE": 8.9, "spread": 1.1}}, "in_r²SCAN": {"at_the_start": {"neighbours": {"Ru": {"count": 8, "shortest_Å": 2.49, "mean_Å": 2.7}, "Ta": {"count": 4, "shortest_Å": 2.61, "mean_Å": 3.08}}, "charge_e": -0.28, "volume_Å³": 15.8, "moment_μB": 0.0, "atoms_near": "Ru -1.00 -1.75 -1.46; Ru -1.58 -0.42 1.98; Ru 1.15 -1.01 2.08; Ru 1.20 -0.54 -2.24; Ru 2.60 -0.04 -0.01; Ta 1.18 2.16 -0.89; Ru -0.63 2.06 1.49; Ru 1.41 -2.42 -0.26; Ta -1.30 1.02 -2.52; Ta -0.93 -2.97 0.92; Ru -1.26 3.00 -0.78; Ta 2.18 1.54 2.21"}, "at_the_top": {"neighbours": {"Ru": {"count": 7, "shortest_Å": 2.54, "mean_Å": 2.7}, "Ta": {"count": 3, "shortest_Å": 2.54, "mean_Å": 2.92}}, "charge_e": -0.32, "volume_Å³": 16.5, "moment_μB": 0.0, "atoms_near": "Ta -0.39 0.41 -2.48; Ru -0.85 -0.89 2.22; Ru -0.12 -2.30 -1.15; Ru -0.32 2.49 -0.68; Ru 0.63 1.88 1.74; Ta 2.09 1.63 -0.67; Ru -2.02 1.66 1.05; Ru 1.62 -1.47 1.82; Ru 1.92 -0.96 -1.92; Ta -2.59 -1.64 -1.64; Ru -2.37 -2.53 0.66; Ru 3.50 -0.61 0.14"}, "moving_most_across_the_top": "the guest", "at_the_end": {"neighbours": {"Ru": {"count": 8, "shortest_Å": 2.58, "mean_Å": 2.87}, "Ta": {"count": 4, "shortest_Å": 2.51, "mean_Å": 2.85}}, "charge_e": -0.53, "volume_Å³": 17.3, "moment_μB": 0.0}, "jump_Å": 2.28, "neighbours_left_behind": 6, "other_atoms_that_moved_over_1_Å": [], "band": [[0.0, 0.0], [0.1, 0.13], [0.7, 0.21], [0.7, 0.26], [1.1], [1.9, -0.38], [2.3, -0.88], [2.3, -0.94]], "moved_with_spin": false, "rise_in_the_cell's_pressure_from_start_to_top_GPa": -0.38, "estimated_change_at_a_relaxed_volume_eV": {"barrier": -0.01}}}, {"hop": 4, "cell": 3, "between_sites_of": "Ru", "barrier_eV": {"r²SCAN": 0.39, "PBEsol": 0.33, "RPBE": 0.33}, "end_over_start_eV": {"r²SCAN": -0.78, "PBEsol": -0.84, "RPBE": -0.73}, "vacancy's_formation_energy_with_no_guest_eV": {"r²SCAN": 1.48, "PBEsol": 1.52, "RPBE": 1.36}, "log10_of_the_hop's_rate_per_s": {"100 °C": {"r²SCAN": 7.6, "PBEsol": 8.5, "RPBE": 8.4, "spread": 0.9}, "400 °C": {"r²SCAN": 10.2, "PBEsol": 10.7, "RPBE": 10.6, "spread": 0.5}}, "in_r²SCAN": {"at_the_start": {"neighbours": {"Ru": {"count": 5, "shortest_Å": 2.48, "mean_Å": 2.63}, "Ta": {"count": 5, "shortest_Å": 2.49, "mean_Å": 2.78}}, "charge_e": -0.66, "volume_Å³": 16.6, "moment_μB": 0.0, "atoms_near": "Ru -1.00 1.60 1.61; Ta -0.61 1.19 -2.10; Ru -1.64 -1.64 -0.92; Ru 2.49 -0.44 0.49; Ta 0.80 -0.18 2.50; Ru 0.61 -2.55 0.26; Ta 1.32 -1.57 -2.01; Ta 1.21 2.66 0.09; Ru 1.99 0.98 -1.97; Ta -2.83 0.91 -0.07; Ru -1.54 3.18 -0.57"}, "at_the_top": {"neighbours": {"Ru": {"count": 5, "shortest_Å": 2.39, "mean_Å": 2.67}, "Ta": {"count": 6, "shortest_Å": 2.55, "mean_Å": 3.0}}, "charge_e": -0.64, "volume_Å³": 17.5, "moment_μB": 0.0, "atoms_near": "Ru -1.14 -1.30 -1.65; Ru -0.39 2.24 1.01; Ta 1.45 0.54 2.02; Ru 1.19 -2.28 -0.38; Ta 0.01 1.51 -2.27; Ta -2.34 1.48 -0.58; Ru 2.88 0.09 -0.11; Ru 0.29 -2.14 2.06; Ta -2.11 0.18 2.18; Ta 1.86 -1.02 -2.52; Ta -3.31 -1.36 -0.38"}, "moving_most_across_the_top": "the guest", "at_the_end": {"neighbours": {"Ru": {"count": 6, "shortest_Å": 2.47, "mean_Å": 2.76}, "Ta": {"count": 5, "shortest_Å": 2.61, "mean_Å": 2.85}}, "charge_e": -0.69, "volume_Å³": 17.2, "moment_μB": 0.0}, "jump_Å": 2.35, "neighbours_left_behind": 5, "other_atoms_that_moved_over_1_Å": [], "band": [[0.0, 0.0], [0.2, 0.07], [0.6, 0.35], [1.0, 0.4], [1.3, 0.35], [1.7, 0.16], [2.1, -0.4], [2.3, -0.7], [2.4, -0.79]], "moved_with_spin": false, "rise_in_the_cell's_pressure_from_start_to_top_GPa": -0.2, "estimated_change_at_a_relaxed_volume_eV": {"barrier": -0.01}}}], "run_times": ["r²SCAN relaxations and elastic bands in our DFT code, for a hop into a vacancy, 3 runs (99 atoms): 30 to 74 s each on one H200.", "searches for lower electronic states, and single points in r²SCAN, PBEsol and RPBE, in our DFT code, 6 runs (99 to 100 atoms): 44 to 164 s each on one H200.", "r²SCAN relaxations and elastic bands in our DFT code, for a hop into a vacancy (99 atoms): 37 s on one H100.", "r²SCAN relaxation of an element's crystal in our DFT code (2 atoms): 12 s on 8 vCPUs (AMD EPYC).", "PBEsol relaxation of an element's crystal in our DFT code (2 atoms): 9 s on 8 vCPUs (AMD EPYC).", "RPBE relaxation of an element's crystal in our DFT code (2 atoms): 8 s on 8 vCPUs (AMD EPYC).", "searches for lower electronic states, and single points in r²SCAN, PBEsol and RPBE, in our DFT code (100 atoms): 60 s on one H100."]}